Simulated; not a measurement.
{"formula": "GaN", "space_group": "P6_3mc", "property": "a calculation that gave no result", "of": "relaxed structure and ground state", "method": {"name": "AM05", "program": "VASP 6.6.1", "in_general": "The crystal is relaxed with density functional theory in VASP, a plane-wave PAW code, using AM05, a GGA functional, with spin. DFT starts from a learned potential's guess (PET-MAD or PET-OMat) where that lies near the starting structure, and from the starting structure too where the guess goes far. A few collinear magnetic orders are tried wherever a moment survives, and the relaxation keeps the starting symmetry unless such an order lowers it. All this is at 0 K, for perfectly ordered crystals, without zero-point energy, spin–orbit coupling, a Hubbard U or long-range dispersion forces. VASP gives the energies, forces and stresses, and our own optimiser moves the atoms and the cell, with the stress corrected for the finite cutoff."}, "notes": ["Its times may leave out other runs that it had begun."], "structure": {"relaxed_in": null, "starting_structure": "a calculated one from the Materials Project", "before_relaxation": {"space_group": "P6_3mc", "cell": {"a": 3.189, "c": 5.192}, "sites": [["Ga", "2b", "1/3", "2/3", 0], ["N", "2b", "1/3", "2/3", 0.3768]]}}, "notes_on_the_results": {"notes": ["Elemental N couldn't be calculated in AM05, for the formation energy, and our set-up then gave none of the crystal's values."]}, "run_times": {"this_calculation": ["VASP, AM05 single point, 2 runs (4 atoms): 10 s (600 k-points) and 13 s (144 k-points, spin-polarised, light settings) on 16 vCPUs.", "The learned potential PET-OMat, finite-difference Hessian to precondition DFT's relaxation (4 atoms): 7 s on 4 vCPUs (Intel Xeon).", "VASP, AM05 relaxation (4 atoms, 144 k-points, 3 steps): 20 s on 16 vCPUs (Intel Xeon).", "VASP, AM05 single point with band energies (4 atoms, 245 k-points, bands at 128 k-points): 16 s on 16 vCPUs (AMD EPYC).", "Together these used 16 vCPU-minutes."]}}